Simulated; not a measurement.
{"material": "amorphous Zn₇₀In₃₀ oxide", "nominal_atomic_percent": {"In": 13.95, "O": 53.49, "Zn": 32.56}, "how_its_cells_were_made": "The learned potential PET-MAD-S 1.6 cooled 6 melts of about 100 atoms (starting temperature 2600 to 3200 K) at 58 to 200 K/ps, with its pressure corrected to DFT's, to 45% of their starting temperature, and then to 300 K in a few ps. VASP, in r²SCAN+rVV10 without spin, then relaxed each glass's atoms and volume at 0 K. Springs kept the hot anions from pairing. So fast a quench leaves more disorder than a real glass has, and the composition may really crystallise or unmix.", "cell": "Number 3 of 6. One cell's values scatter about the glass's.", "atoms_in_the_cell": {"In": 14, "O": 54, "Zn": 33}, "structure": {"method": "A learned potential's quench, last relaxed in r²SCAN+rVV10 by our DFT code.", "cubic_cell_side_angstrom": 10.767, "positions_angstrom": {"In": [[9.44, 1.31, 4.82], [9.45, 10.22, 2.2], [8.98, 8.74, 5.21], [1.32, 9.31, 3.9], [8.51, 0.16, 7.74], [0.15, 6.06, 7.29], [1.64, 1.73, 3.39], [3.55, 0.3, 6.19], [9.23, 6.88, 2.48], [6.53, 5.84, 4.93], [1.63, 3.08, 6.45], [8.29, 5.8, 10.39], [0.09, 8.55, 10.01], [9.6, 3.68, 1.86]], "O": [[10.24, 7.95, 6.69], [1.72, 5.75, 5.87], [2.28, 9.35, 5.74], [4.4, 9.71, 7.89], [6.45, 10.68, 10.03], [3.52, 2.3, 2.18], [10.55, 5.33, 3.21], [10.05, 7.0, 0.46], [7.48, 9.11, 6.84], [0.11, 0.32, 3.58], [9.03, 6.05, 8.38], [8.42, 5.23, 5.75], [2.48, 7.65, 3.41], [9.98, 10.58, 6.28], [8.62, 2.91, 3.57], [6.02, 4.25, 6.54], [5.72, 1.63, 4.0], [1.46, 9.57, 8.77], [2.65, 10.56, 2.82], [4.95, 9.85, 5.04], [2.1, 4.84, 0.03], [8.54, 1.8, 8.97], [3.49, 0.33, 10.46], [0.23, 2.81, 4.89], [3.05, 4.09, 7.63], [8.12, 8.74, 1.53], [0.39, 10.08, 0.74], [3.01, 2.13, 4.95], [4.87, 5.76, 0.46], [3.29, 8.38, 0.23], [5.24, 9.7, 1.97], [7.75, 7.41, 4.09], [10.25, 8.47, 3.44], [5.04, 1.57, 7.12], [4.97, 6.94, 6.04], [0.06, 3.97, 7.55], [8.08, 5.27, 1.66], [7.72, 1.3, 6.08], [1.06, 6.84, 9.1], [1.94, 1.12, 7.21], [6.32, 2.49, 0.97], [3.88, 6.8, 8.62], [3.05, 4.82, 3.14], [5.79, 4.39, 3.59], [9.13, 9.42, 9.18], [5.19, 7.24, 3.23], [9.11, 1.29, 1.15], [4.36, 2.94, 9.74], [0.73, 2.73, 1.81], [9.76, 4.15, 10.55], [1.04, 2.14, 9.71], [6.73, 4.77, 9.25], [7.1, 7.52, 9.68], [8.2, 10.35, 3.95]], "Zn": [[2.1, 0.65, 9.04], [4.52, 0.35, 3.1], [4.18, 3.27, 3.88], [2.31, 10.12, 0.93], [10.07, 2.97, 8.98], [4.91, 9.73, 0.07], [3.4, 5.91, 6.9], [1.6, 5.89, 3.92], [6.26, 2.52, 5.79], [5.69, 4.05, 10.75], [3.94, 8.02, 4.74], [7.73, 4.78, 7.51], [4.87, 3.43, 7.91], [3.11, 6.42, 10.42], [6.62, 0.05, 4.9], [2.34, 3.88, 1.63], [7.66, 9.17, 10.5], [4.76, 5.55, 2.37], [0.36, 5.54, 10.4], [5.35, 0.52, 8.62], [3.07, 8.54, 8.7], [6.64, 8.53, 2.81], [5.59, 6.45, 9.35], [2.46, 3.49, 9.42], [5.59, 8.66, 6.78], [0.14, 1.36, 0.43], [8.45, 7.85, 8.05], [6.82, 2.85, 2.82], [9.7, 4.31, 4.73], [4.42, 1.82, 0.57], [3.87, 8.12, 2.08], [7.64, 1.52, 10.66], [0.74, 9.58, 6.95]]}}, "density": {"method": "The volume that VASP's r²SCAN+rVV10 gave after the learned potential's quench.", "known_error": "It was 4% from the measured density (root mean square) in 45 oxide glasses and dense films.", "g_per_cm3": 6.16}, "thermal_conductivity": {"method": "Calculated by the harmonic theory of Allen and Feldman, in r²SCAN+rVV10 without spin, by our plane-wave PAW DFT code. That relaxed the cell's atoms again at its volume, to 0.003 eV/Å, and found its force constants by perturbation theory, at 500 eV and Γ. They were interpolated to 4×4×4 wavevectors, with the long-ranged forces of the Born charges. A mode's diffusivity sums its couplings to the others by the heat flux, and we gave that sum's delta function a Gaussian's standard deviation of 0.92 meV, which is four spacings of the lower half of the modes. The modes have Bose–Einstein statistics, and the structure is frozen at every temperature. Anharmonicity, the long free paths of sound waves, any electrons' heat and a film's interfaces are left out.", "known_error": "It usually reads low, and it failed its check on films. For about 55 bulk oxide glasses at room temperature, it gave a median 0.8 of the measured value, and 0.65 to 1.1 for eight in ten. About a quarter of those were measured as diffusivities, which we multiplied by our own heat capacities. For 19 oxide and nitride films the median was 0.8 too, but that range was 0.5 to 1.6, and it predicted the changes between one laboratory's films no better than assuming none. In–Zn and In–Ga–Zn oxides read 0.45 to 0.75, and no oxide of Hf or Zr could be checked. Other temperatures are nearly unchecked, and the cold values can be much lower still, as Si₃N₄'s was at 100 K.", "at_300_k_w_per_m_k": 0.819, "along_x_y_and_z_at_300_k_w_per_m_k": [0.841, 0.761, 0.856], "by_temperature_w_per_m_k": {"100 K": 0.48, "150 K": 0.62, "200 K": 0.713, "250 K": 0.776, "300 K": 0.819, "400 K": 0.87, "500 K": 0.897, "600 K": 0.912}}, "dielectric_response": {"method": "Perturbation theory in r²SCAN+rVV10 by our DFT code, on a shifted 2×2×2 mesh, with the ions' part from the harmonic modes at Γ. One soft mode can dominate that part in a cell.", "known_error": "These weren't themselves checked against measurements. In 356 oxide cells both constants were a median 2% above those of a method in VASP, whose static constant erred by about 25% against measured oxides. That one was 1.6 to 1.8 times too high for five of nine films with much La or Zr, and only 0.4 to 0.6 of the four highest measured constants, those of Nb₂O₅, SrTa₂O₆, LaLuO₃ and a bismuth borate.", "electronic_dielectric_constant": 4.49, "static_dielectric_constant": 14.6, "mean_born_charges_e": {"In": 3.21, "O": -2.12, "Zn": 2.1}}, "notes_on_the_results": {"remarks": ["1 of the 6 melts showed Bragg peaks at first, and ended amorphous only when cooled again, faster."]}, "run_times": ["r²SCAN+rVV10 relaxation, perturbation theory with a field and Allen–Feldman sums in our DFT code (101 atoms): 709 s on 16 vCPUs (AMD EPYC)."]}